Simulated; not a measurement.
{"formula": "La2Pd4Sb3P", "space_group": "P-4m2", "property": "Bader charges", "method": {"name": "r²SCAN, with Bader's analysis of the density", "program": "our DFT code", "known_error": "In our tests on over 100 crystals, our DFT code's and VASP's mean charges of an element differed by 0.01 e in the median, and by about 0.3 e at most, in perchlorates, where our DFT code's match a calculation with all the electrons."}, "notes": ["Sites are numbered by element in the order of the structure's list, and are given only where an element's atoms differ by 0.05 e or more.", "A Bader charge is not an oxidation state: in a salt it's usually smaller, and in an alloy it also counts how the atoms share the space.", "Our own script averages the atoms' charges, and gives any maximum of the density on a bond between two like atoms of a non-metal or metalloid to those atoms.", "Electrons between the atoms, as in an electride, count as an atom's unless the density has a maximum there.", "The values leave out spin–orbit coupling."], "values": {"mean_charges_e": {"La": 1.63, "Pd": -0.62, "Sb": -0.08, "P": -0.54}, "charges_of_unlike_sites_e": {"Sb1": 0.06, "Sb2": -0.15}, "mean_basin_volumes_Å3": {"La": 22.9, "Pd": 20.3, "Sb": 23.8, "P": 20.0}}, "structure": {"cell": {"a": 4.622, "c": 10.219}, "sites": [["La", "2g", 0, 0.5, 0.2573], ["Pd", "1a", 0, 0, 0], ["Pd", "1b", 0.5, 0.5, 0], ["Pd", "2g", 0, 0.5, 0.6097], ["Sb", "1c", 0.5, 0.5, 0.5], ["Sb", "2g", 0, 0.5, 0.8668], ["P", "1d", 0, 0, 0.5]], "relaxed_in": "r²SCAN", "starting_structure": "a calculated one from the Alexandria database"}, "ground_state": {"method": "r²SCAN", "program": "our DFT code", "energy_above_hull_meV_per_atom": 46, "magnetic_order": "none"}, "run_times": {"this_property": ["Our DFT code, r²SCAN single point with Bader charges (10 atoms, 384 k-points): 49 s on 4 vCPUs (AMD EPYC)."]}}